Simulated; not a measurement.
{"formula": "Pr3InN", "space_group": "Pm-3m", "property": "optical response and colour of a metal", "method": {"name": "r²SCAN+rVV10", "program": "our DFT code", "known_error": "In our tests on 21 metals, its reflectance near 633 nm missed the measured one by 4 percentage points in the median, but by 19 to 28 in copper, TiN and AuAl₂, and in an earlier test by 38 in VN."}, "notes": ["The spectrum is that of independent particles, without local fields or spin–orbit coupling. The free electrons' damping isn't calculated, but taken as 0.1 eV. The transitions between bands are smeared by 0.1 eV, and their lifetimes, which would smooth peaks and dips, are left out.", "A reflectance is a flat surface's at normal incidence, and the colour is that of its mirror reflection in daylight. They and ε are means over polarisations. The film is free-standing and has that mean ε, and the sunlight is AM1.5G. The sphere is far smaller than the wavelength, and a value for a range is a mean over photon energy. The dip is the lowest clear local minimum from 390 to 750 nm, and its place is only rough.", "The 4f electrons of Pr are held in the core, so every transition from or to them is missing.", "The lowest plasmon is taken as the first energy at which ε₁ rises through zero with an ε₂ under 2, or under 5 if that zero is sharp. The strongest peak of energy loss can lie far higher.", "The remaining notes are on the crystal's structure and ground state.", "Pr is calculated as trivalent, with its 4f electrons held in the core, so their moment and levels are left out. Its PAW file is pslibrary's, regenerated with an added f projector that was set by agreement with VASP."], "structure": {"cell": {"a": 5.06}, "sites": [["Pr", "3c", 0, 0.5, 0.5], ["In", "1a", 0, 0, 0], ["N", "1b", 0.5, 0.5, 0.5]], "relaxed_in": "r²SCAN+rVV10", "starting_structure": "a measured one from the Crystallography Open Database"}, "values": {"unscreened_plasma_energy_of_free_electrons_eV": 3.21, "lowest_plasmon_eV": 0.64, "interband_onset_eV": 0.72, "width_of_clear_window_above_plasmon_eV": 0.09, "reflectance_percent": {"450 nm": 51, "550 nm": 57, "633 nm": 59, "650 nm": 57}, "permittivity_at_633_nm": {"ε1": 4.4, "ε2": 32}, "dip_in_reflectance": {"wavelength_nm": 470, "reflectance_percent": 50}, "interband_ε2": {"0.5 eV": 0.05, "0.75 eV": 1.6, "1 eV": 12, "1.25 eV": 19, "1.5 eV": 20, "2 eV": 31, "3 eV": 11, "5 eV": 7.5}, "colour_CIELAB": {"L*": 80, "a*": 1, "b*": 6, "C*": 6}, "sunlight_absorbed_by_an_opaque_piece_percent": 49, "daylight_through_a_10_nm_film_percent": 21, "absorption_of_a_small_sphere_in_water_um2_per_um3": {"400 to 700 nm": 17, "700 to 1350 nm": 3.4}, "mean_interband_ε2_from_800_to_2500_nm": 11}, "ground_state": {"method": "r²SCAN+rVV10", "program": "our DFT code", "energy_above_hull_meV_per_atom": 0, "magnetic_order_without_4f_moments": "none"}, "notes_on_the_results": {"notes": ["With the transitions between bands, the lowest plasmon lies at 0.64 eV, where the mean ε₁ rises through zero and ε₂, with the free electrons' part, is 4.0. With such a loss a zero counts only if its width is under a fifth of its energy, and this one's width is 0.08 eV, which depends on the assumed damping.", "Up to 8 eV, the mean ε₂ of the transitions between bands has local peaks of 31 at 1.9 eV, 9.5 at 4.0 eV and 4.8 at 6.8 eV. It first reaches 1 at 0.72 eV. It stays under 1 from the plasmon up to 0.72 eV, which is a clear window of 0.09 eV, less than the transitions are smeared by.", "Between 0.5 and 5 eV, a small sphere of it in water absorbs with its most prominent peak at 3.22 eV, where its cross-section for each volume is 55 μm² per μm³ and ε is −2.2 + 5.9i. By 5 eV that cross-section has risen further, to 72. The sphere's plasmon needs ε₁ near −3.5 and a small ε₂."]}, "run_times": {"this_property": ["Our DFT code, r²SCAN+rVV10 single point with independent-particle optics (5 atoms, 500 k-points, 52 empty bands): 84 s on 4 vCPUs (AMD EPYC)."]}}